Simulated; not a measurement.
{"formula": "BaAlIO6", "space_group": "P312", "property": "effective masses", "method": {"name": "r²SCAN without spin–orbit coupling or phonons, as the bare bands' conductivity masses, averaged over each edge's carriers at 300 K", "program": "The DFT code and BoltzTraP2 26.3.1", "known_error": "We have no test on bands as narrow as its holes', whose masses depend strongly on the functional, and whose real carriers often hop as small polarons, while in our tests the electrons' masses of 12 semiconductors were 8% off HSE06's."}, "notes": ["A carrier's mass is the harmonic mean over directions.", "The distance to the next band is the least at one k-point, among the states within 0.1 eV of the edge.", "Coordinates of k are in the reciprocal axes of the conventional cell.", "The remaining notes are on the crystal's structure and ground state.", "The gap in r²SCAN is typically 20 to 30% too narrow, by our tests."], "values": {"electron_mass_mₑ": 0.68, "electron_masses_by_direction_mₑ": {"in the ab plane": 0.61, "along c": 0.85}, "electron_density_of_states_mass_mₑ": 0.66, "effective_density_of_conduction_states_at_300_K_per_cm3": 1.3e+19, "conduction_bottom_at": "Γ", "distance_to_the_next_conduction_band_eV": 3.49, "hole_mass_mₑ": 5.5, "hole_masses_by_direction_mₑ": {"in the ab plane": 6.3, "along c": 4.4}, "hole_density_of_states_mass_mₑ": 15, "effective_density_of_valence_states_at_300_K_per_cm3": 1.5e+21, "valence_top_at": "near k = (0.21, 0.04, 0.05)", "distance_to_the_next_valence_band_eV": 0.02}, "structure": {"cell": {"a": 5.065, "c": 5.833}, "sites": [["Ba", "1a", 0, 0, 0], ["Al", "1d", "1/3", "2/3", 0.5], ["I", "1f", "2/3", "1/3", 0.5], ["O", "6l", 0.3882, 0.0044, 0.6831]], "relaxed_in": "r²SCAN", "starting_structure": "a calculated one, made by putting other elements into a structure from the Materials Project or the Crystallography Open Database and relaxing it with the learned potential PET-OMat"}, "ground_state": {"method": "r²SCAN", "program": "dft", "energy_above_hull_meV_per_atom": 0, "magnetic_order": "none"}, "run_times": {"this_property": ["r²SCAN single point with band energies, 3 runs (9 atoms, 81 k-points): from 5 s (bands at 1 k-point) to 16 s (bands at 99 k-points) on 4 vCPUs (Intel Xeon), summing to 32 s.", "r²SCAN single point with band energies, 3 runs (9 atoms, 81 k-points): from 9 s (bands at 320 k-points) to 16 s (bands at 297 k-points) on 16 vCPUs (Intel Xeon), summing to 39 s.", "BoltzTraP2, band interpolation and Boltzmann transport (9 atoms, 4 bands, 411 irreducible k-points): 6 s on 4 vCPUs (AMD EPYC).", "Together these used 13 vCPU-minutes."]}}